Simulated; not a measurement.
{"formula": "Cu3VS4", "space_group": "P-43m", "property": "Bader charges", "method": {"name": "r²SCAN, with Bader's analysis of the density", "program": "our DFT code", "known_error": "In our tests on over 100 crystals, our DFT code's and VASP's mean charges of an element differed by 0.01 e in the median, and by about 0.3 e at most, in perchlorates, where our DFT code's match a calculation with all the electrons."}, "notes": ["A Bader charge is not an oxidation state: in a salt it's usually smaller, and in an alloy it also counts how the atoms share the space.", "Our own script averages the atoms' charges, and gives any maximum of the density on a bond between two like atoms of a non-metal or metalloid to those atoms.", "The remaining notes are on the crystal's structure and ground state.", "r²SCAN puts Cu's and Ag's filled d levels too high, so such a compound's gap is typically 0.6 to 1.1 eV too narrow, and can close."], "structure": {"cell": {"a": 5.377}, "sites": [["Cu", "3c", 0, 0.5, 0.5], ["V", "1b", 0.5, 0.5, 0.5], ["S", "4e", 0.2634, 0.2634, 0.2634]], "relaxed_in": "r²SCAN", "starting_structure": "a measured one from the Crystallography Open Database"}, "values": {"mean_charges_e": {"Cu": 0.53, "V": 1.48, "S": -0.77}, "mean_basin_volumes_Å3": {"Cu": 13.5, "V": 9.0, "S": 26.5}}, "ground_state": {"method": "r²SCAN", "program": "our DFT code", "energy_above_hull_meV_per_atom": 0, "magnetic_order": "none"}, "run_times": {"this_property": ["Our DFT code, r²SCAN single point with Bader charges (8 atoms, 256 k-points): 6 s on 4 vCPUs (AMD EPYC)."]}}